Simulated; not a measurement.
{"title": "A matched pair for the selective deposition of HfO₂: HfCl₄, with imidazole as the inhibitor, on W(110) and on SiO₂", "precursor": "HfCl₄ [hafnium tetrachloride]", "inhibitor": "imidazole", "series": ["Selective deposition: HfCl₄ [hafnium tetrachloride], after each inhibitor, on two surfaces. The first is bare W(110), and the second is amorphous SiO₂ with 4.1 OH per nm²"], "method": "Plane-wave PAW DFT, on periodic slabs. Learned potentials quenched any glass and proposed the poses and paths, and r²SCAN+rVV10 refined the lowest, so it gives the structures, bond lengths and charges. The other functionals' energies are single points on those structures, with hybrids only where the slab has a gap. A lower pose or path may exist, and only a few sorts of first reaction were searched. On a layer those were up to three sorts at what is left of the surface, and one attack on the inhibitor.", "known_errors": "Such calculations failed our test of whether they predict a measured selectivity. A kinetic rule, which we fixed beforehand, turned their energies into a call of growth on one surface, on the other, or with no selectivity. It was right for 22 of 50 published cases (44%), where always saying “no selectivity” is right for 25. Of the 25 selective cases it got 6 and had 3 backwards, and it called 9 of the other 25 selective. Where all the functionals agreed it was right for 19 of 38. On 24 further cases it got 11, as does that same guess. This tests the slabs, the energies and that rule together, and says nothing of any one energy's accuracy. The simpler comparisons of rates that are given here weren't tested themselves, and neither they nor the methods' agreement should be read as a forecast of whether or where a film grows. Each surface is one small, ideal patch, which is taken to stay as it is. A rate is that of the most reactive site that was found, however scarce, so a face with few such sites can seem as reactive as one with many. Steps, grain boundaries, dirt, later reactions, the precursor's decomposition in the gas and the growth of nuclei are left out, so a ratio of first steps' rates isn't a film's selectivity. This method's transition states missed our check against measurements: r²SCAN+rVV10 put 18 of 19, mostly of small molecules on silicon and metals, lower against the gas than experiments do, and was off by 0.38 eV on average (76% of their mean size, or 3.7 decades in a rate at 250 °C), and rev-vdW-DF2 by 0.30 eV (59%). A second check judged r²SCAN+rVV10's mean errors by pass marks that we fixed beforehand. Its measurements are mostly of small molecules, and its desorptions mostly of weakly bound ones, near 200 K. The 55 free-energy barriers to desorption from metals were 22% off, mostly too high, which passes, but is no better than guessing one value for all (rev-vdW-DF2 was 30% off, mostly too low, and misses). Without Au and Ag r²SCAN+rVV10's error is 32%, which would miss. The 31 on bare oxides and graphite were 18% off, which passes (rev-vdW-DF2 was 29% off, and misses). The 20 prefactors of desorption were 1.5 decades off, mostly too high, which only just passes, but is no better than guessing one value for all. The 16 free-energy barriers to a first reaction on metals were 26% off, mostly too low, which misses (rev-vdW-DF2 was 26% off, mostly too low, and misses). The 14 free-energy barriers to a layer's decomposition on metals were 51% off, mostly too high, which misses, and is no better than guessing one value for all (rev-vdW-DF2 was 50% off, and misses). The worst was four times too high, in a perfect layer that left its fragments no free site, and 3 more layers gave no value. The 10 chances that a precursor reacts at a collision were 4.2 decades off, too high in 8, which misses, and is no better than guessing one value for all (rev-vdW-DF2 was 4.0 decades off, too high in 8, and misses). About half of those references are our estimates from the dose that saturates a face, whereas the calculation is for its best site. The 12 chances that H₂ or CH₄ reacts at a collision with a metal were 1.6 decades off, too high in 12, which passes (rev-vdW-DF2 was 1.0 decades off, too high in 10, and passes). The 43 full layers' densities were 27% off, which misses. On metals the outcome was right for 42 of 43 molecules that react on heating, and 18 of 27 that leave whole, which misses. Another 5 of its slowest cases hadn't ended. No rate was checked for a precursor of Mo, Ru or Hf, on a native oxide, or for any precursor on a layer. The SiO₂ slab isn't in its lowest form. The values here count from the slab as it was prepared, unless they say otherwise.", "definitions": "Energies are electronic ones, in eV, with no zero-point term. A binding energy, a top and a reaction energy count from the surface and the molecule apart, and are negative where they lie lower. A reaction's top is its highest saddle, or what stands in for one, and its products may lie higher still. Its barrier is that top above the whole molecule's bound state, as it's given. No barrier was searched between that state and the gas or a path's start, so the desorption barrier is taken as the binding's size. A reaction's values are those of the site where its path was followed, and its product may lie lower at another. A table of the fastest reaction's rates takes each method's own fastest at each temperature. But on a layer each reaction's way in from the gas was followed too, and gives the top where it's the harder step. A star marks what is bound to the surface, and ·H a molecule or ligand that has taken up a hydrogen.", "rates": {"about": "Rates are by transition-state theory, from each named method's energies on r²SCAN+rVV10's structures, with a value for each temperature. The spread is the range of the methods' logarithms. rev-vdW-DF2 and optB88-vdW are close kin, so their agreement shows little. Gases are ideal, with their translation, rigid rotation, symmetry number and spin. Calculated vibrations are r²SCAN+rVV10's harmonic ones, of the whole molecule and of the surface's light atoms that it engages. A small imaginary one counts as real, and any under 50 cm⁻¹ is raised to that. Vibrations from the clean face are r²SCAN+rVV10's harmonic ones for the same sort of state without the inhibitor, so they leave out any entropy that crowding takes. Estimated vibrations come from a rule of ours, which turns a gas's rigid motions into soft vibrations and is fitted to calculated ones, so their prefactors are only typical ones. On 919 calculated states, most of them outside that fit, it misses the free energy's thermal part by 12% on average (about 13-fold in a rate at 280 °C), and by far more with bulky ligands, so it's shifted to match a like calculated state where there is one. Every site is taken to cover 0.2 nm², to match the calculated one, to ignore its neighbours and to trap each molecule that strikes it while it's empty. Desorption follows from that by detailed balance. “At once” marks a constant over kT/h, about 10¹³ s⁻¹, where this theory fails and no spread is given. A reaction's rate is how fast an unreacted site is converted for good, if that were its only reaction. A product can fall back until its by-product leaves, or until a further step uses it up, which is assumed to take a second. Only the time that a site spends unreacted is counted, so a rate can exceed that step's. An H atom that splits off an arriving molecule on a metal is assumed not to return. The rate includes the wait for a molecule, so it can't exceed the collisions, and methods that all reach that limit may still differ on the barrier. Tunnelling, other conformers and a weakly bound molecule's free gliding are left out, so the spread isn't the whole error. These are single steps on an ideal face, and not rates of growth.", "celsius": [150, 250, 350], "pressures_Pa": {"precursor": 10, "inhibitor": 100}}, "surfaces": {"W(110)": {"is": "bare W(110)", "work_function_eV": {"r²SCAN+rVV10": 4.99}}, "SiO₂": {"is": "amorphous SiO₂ with 4.1 OH per nm²", "note": "This is one patch of 1.5 nm² of one glass, whose sites differ from each other and from other patches'. It has strained small rings, and hollows about 5 Å deep.", "slab's_band_edges_from_the_vacuum_eV": {"r²SCAN+rVV10": {"highest_filled": -8.15, "lowest_empty": -1.93}, "HSE06-D3(BJ)": {"highest_filled": -9.09, "lowest_empty": -1.75}}}}, "precursor_on_the_clean_surfaces": {"W(110)": {"cell": "1.13 nm², 64 atoms before the gas, 3×3 k-points and 510 eV", "whole_molecule": {"held_by": "4 bonds between its Hf and the face's W and 3 bonds between its Cl and the face's W", "shortest_distances_Å": {"its Hf to the face's W": 2.76, "its Cl to the face's W": 2.51}, "its_most_stretched_bond": "Hf–Cl, by 10%", "bader_charge_of_the_bound_molecule_e": -0.65, "binding_energy_eV": {"r²SCAN+rVV10": -3.09, "rev-vdW-DF2": -2.74, "optB88-vdW": -2.7, "spread": "0.39 eV (13%)"}, "vibrations": "calculated", "desorption": {"log10_prefactor_per_second_at_250_C": 17.4, "log10_rate_constant_per_second": {"r²SCAN+rVV10": [-18.1, -11.3, -6.7], "rev-vdW-DF2": [-14.0, -8.0, -3.9], "optB88-vdW": [-13.5, -7.6, -3.6], "spread": [4.6, 3.7, 3.1]}}}, "fastest_reaction_by_r²SCAN+rVV10_at_250_C": {"equation": "HfCl₄ → HfCl₃* + Cl*", "doubts": ["Some of these results are doubtful; see the notes after them."], "sort": "scission of its Hf–Cl bond", "lengths_at_its_top_Å": {"Hf–Cl, parting": 3.27}, "bader_charge_of_the_gas's_atoms_at_its_end_e": -1.16, "barrier_eV": {"r²SCAN+rVV10": 0.07, "rev-vdW-DF2": 0.12, "optB88-vdW": 0.26, "spread": "0.19 eV"}, "top_eV": {"r²SCAN+rVV10": -3.02, "rev-vdW-DF2": -2.62, "optB88-vdW": -2.44, "spread": "0.58 eV (19%)"}, "reaction_energy_eV": {"rev-vdW-DF2": -2.66, "optB88-vdW": -2.48}, "vibrations": "calculated", "log10_prefactor_per_second_at_250_C": 12.2, "notes_on_the_results": {"doubts": ["By r²SCAN+rVV10 at 250 °C its product mostly falls back, so its rate rests on the assumed further step, and would be higher if that is quicker, as when its parts move apart on the metal or one of them desorbs."]}}, "log10_rate_of_the_fastest_reaction_per_site_per_second": {"r²SCAN+rVV10": [-0.8, -0.7, -0.6], "rev-vdW-DF2": [-1.3, -1.1, -1.0], "optB88-vdW": [-3.1, -2.6, -2.2], "spread": [2.3, 1.9, 1.6]}}, "SiO₂": {"cell": "1.45 nm², 101 atoms before the gas, 1×1 k-points and 540 eV", "whole_molecule": {"held_by": "2 bonds between its Hf and the face's O and 2 hydrogen bonds between its Cl and the face's H", "shortest_distances_Å": {"its Hf to the face's O": 2.32, "its Cl to the face's H": 2.36}, "its_most_stretched_bond": "Hf–Cl, by 6%", "bader_charge_of_the_bound_molecule_e": -0.04, "binding_energy_eV": {"r²SCAN+rVV10": -1.32, "rev-vdW-DF2": -1.03, "optB88-vdW": -1.28, "HSE06-D3(BJ)": -1.36, "ωB97M-V": -1.44, "spread": "0.41 eV (31%)"}, "vibrations": "calculated", "desorption": {"log10_prefactor_per_second_at_250_C": 17.4, "log10_rate_constant_per_second": {"r²SCAN+rVV10": [3.0, 5.7, 7.6], "rev-vdW-DF2": [6.4, 8.5, 9.9], "optB88-vdW": [3.5, 6.2, 8.0], "HSE06-D3(BJ)": [2.5, 5.4, 7.3], "ωB97M-V": [1.6, 4.6, 6.7], "spread": [4.8, 3.9, 3.2]}}}, "fastest_reaction_by_r²SCAN+rVV10_at_250_C": {"equation": "O–H* + HfCl₄ → O–HfCl₃* + HCl", "sort": "exchange of its Cl with the face's O–H", "lengths_at_its_top_Å": {"O–H, parting": 1.39, "H–Cl, forming": 1.43, "Hf–O, forming": 2.1}, "barrier_eV": {"r²SCAN+rVV10": 0.59, "rev-vdW-DF2": 0.57, "optB88-vdW": 0.59, "HSE06-D3(BJ)": 0.63, "ωB97M-V": 0.72, "spread": "0.15 eV (25%)"}, "top_eV": {"r²SCAN+rVV10": -0.73, "rev-vdW-DF2": -0.47, "optB88-vdW": -0.69, "HSE06-D3(BJ)": -0.73, "ωB97M-V": -0.72, "spread": "0.26 eV (36%)"}, "reaction_energy_with_the_by_product_in_the_gas_eV": {"r²SCAN+rVV10": -0.56, "rev-vdW-DF2": -0.43, "optB88-vdW": -0.59, "HSE06-D3(BJ)": -0.66, "ωB97M-V": -0.67, "spread": "0.24 eV (43%)"}, "desorption_barrier_of_the_by_product_eV": {"r²SCAN+rVV10": 0.5, "rev-vdW-DF2": 0.4, "optB88-vdW": 0.49, "HSE06-D3(BJ)": 0.43, "ωB97M-V": 0.49, "spread": "0.10 eV (20%)"}, "vibrations": "calculated", "log10_prefactor_per_second_at_250_C": 12.5}, "log10_rate_of_the_fastest_reaction_per_site_per_second": {"r²SCAN+rVV10": [4.2, 4.1, 4.0], "rev-vdW-DF2": [4.1, 3.7, 3.1], "optB88-vdW": [4.2, 4.1, 4.0], "HSE06-D3(BJ)": [4.2, 4.1, 4.0], "ωB97M-V": [4.1, 4.1, 4.0], "spread": [0.1, 0.4, 0.9]}}}, "inhibitor_on_the_clean_surfaces": {"W(110)": {"cell": "1.13 nm², 64 atoms before the gas, 3×3 k-points and 510 eV", "whole_molecule": {"held_by": "3 bonds between its C and the face's W and 3 bonds between its N and the face's W", "shortest_distances_Å": {"its C to the face's W": 2.15, "its N to the face's W": 2.14}, "its_most_stretched_bond": "C–N, by 11%", "bader_charge_of_the_bound_molecule_e": -1.34, "binding_energy_eV": {"r²SCAN+rVV10": -2.85, "rev-vdW-DF2": -2.49, "optB88-vdW": -2.32, "spread": "0.53 eV (19%)"}, "vibrations": "calculated", "desorption": {"log10_prefactor_per_second_at_250_C": 19.1, "log10_rate_constant_per_second": {"r²SCAN+rVV10": [-14.8, -8.3, -3.9], "rev-vdW-DF2": [-10.5, -4.8, -1.0], "optB88-vdW": [-8.5, -3.2, 0.3], "spread": [6.3, 5.1, 4.2]}}}, "fastest_reaction_by_r²SCAN+rVV10_at_250_C": {"equation": "imidazole → N₂C₃H₃* + H*, by N–H scission", "doubts": ["Some of these results are doubtful; see the notes after them."], "sort": "scission of its N–H bond", "lengths_at_its_top_Å": {"N–H, parting": 1.37}, "bader_charge_of_the_gas's_atoms_at_its_end_e": -1.77, "barrier_eV": {"r²SCAN+rVV10": 1.06, "rev-vdW-DF2": 1.11, "optB88-vdW": 1.19, "spread": "0.13 eV (12%)"}, "top_eV": {"r²SCAN+rVV10": -1.78, "rev-vdW-DF2": -1.38, "optB88-vdW": -1.13, "spread": "0.65 eV (37%)"}, "reaction_energy_eV": {"r²SCAN+rVV10": -3.25, "rev-vdW-DF2": -2.73, "optB88-vdW": -2.53, "spread": "0.72 eV (22%)"}, "vibrations": "calculated and estimated", "log10_prefactor_per_second_at_250_C": 13.7, "notes_on_the_results": {"doubts": ["Its reaction energy is that of a lower form of the product, to which no way was calculated."]}}, "log10_rate_of_the_fastest_reaction_per_site_per_second": {"r²SCAN+rVV10": [3.0, 4.9, 5.4], "rev-vdW-DF2": [2.5, 4.6, 5.3], "optB88-vdW": [1.5, 3.8, 5.1], "spread": [1.5, 1.1, 0.3]}, "other_reactions": [{"equation": "imidazole → C₃H₃N₂* + H*, by C–H scission", "doubts": ["Some of these results are doubtful; see the notes after them."], "r²SCAN+rVV10": {"top_eV": -1.83, "reaction_energy_eV": -3.29}, "notes_on_the_results": {"doubts": ["Another proposed path, which might be lower, came to nothing in DFT.", "Its reaction energy is that of a lower form of the product, to which no way was calculated."]}}]}, "SiO₂": {"cell": "1.45 nm², 101 atoms before the gas, 1×1 k-points and 540 eV", "whole_molecule": {"held_by": "1 hydrogen bond between its N and the face's H", "shortest_distances_Å": {"its N to the face's H": 1.6}, "bader_charge_of_the_bound_molecule_e": 0.09, "binding_energy_eV": {"r²SCAN+rVV10": -1.29, "rev-vdW-DF2": -1.28, "optB88-vdW": -1.43, "HSE06-D3(BJ)": -1.36, "ωB97M-V": -1.26, "spread": "0.17 eV (13%)"}, "vibrations": "calculated", "desorption": {"log10_prefactor_per_second_at_250_C": 17.0, "log10_rate_constant_per_second": {"r²SCAN+rVV10": [2.6, 5.3, 7.2], "rev-vdW-DF2": [2.7, 5.5, 7.3], "optB88-vdW": [0.9, 4.0, 6.1], "HSE06-D3(BJ)": [1.7, 4.7, 6.6], "ωB97M-V": [2.9, 5.6, 7.4], "spread": [2.0, 1.6, 1.3]}}}, "fastest_reaction_by_r²SCAN+rVV10_at_250_C": {"equation": "OH* + imidazole → N₂C₃H₃* + H₂O", "sort": "condensation of its N–H with the face's O–H group", "lengths_at_its_top_Å": {"N–H, parting": 1.48, "O–H, parting": 1.03, "Si–N, forming": 1.99, "H–O, forming": 1.09}, "barrier_eV": {"r²SCAN+rVV10": 2.09, "rev-vdW-DF2": 2.06, "optB88-vdW": 2.14, "HSE06-D3(BJ)": 2.21, "ωB97M-V": 2.17, "spread": "0.15 eV (7%)"}, "top_eV": {"r²SCAN+rVV10": 0.8, "rev-vdW-DF2": 0.78, "optB88-vdW": 0.7, "HSE06-D3(BJ)": 0.85, "ωB97M-V": 0.91, "spread": "0.21 eV (26%)"}, "reaction_energy_with_the_by_product_in_the_gas_eV": {"r²SCAN+rVV10": 0.79, "rev-vdW-DF2": 0.75, "optB88-vdW": 0.68, "HSE06-D3(BJ)": 0.74, "ωB97M-V": 0.73, "spread": "0.11 eV (14%)"}, "the_same_with_the_product_settled_to_a_lower_form_which_the_rates_do_not_use_eV": {"r²SCAN+rVV10": 0.54, "rev-vdW-DF2": 0.51, "optB88-vdW": 0.44, "HSE06-D3(BJ)": 0.52, "ωB97M-V": 0.49, "spread": "0.10 eV (19%)"}, "desorption_barrier_of_the_by_product_eV": {"r²SCAN+rVV10": 0.36, "rev-vdW-DF2": 0.23, "optB88-vdW": 0.29, "HSE06-D3(BJ)": 0.22, "ωB97M-V": 0.32, "spread": "0.14 eV (39%)"}, "vibrations": "calculated", "log10_prefactor_per_second_at_250_C": 11.4}, "log10_rate_of_the_fastest_reaction_per_site_per_second": {"r²SCAN+rVV10": [-12.3, -8.0, -6.5], "rev-vdW-DF2": [-11.9, -7.7, -6.3], "optB88-vdW": [-12.8, -8.2, -5.8], "HSE06-D3(BJ)": [-13.7, -9.0, -6.9], "ωB97M-V": [-13.3, -9.0, -7.4], "spread": [1.8, 1.3, 1.6]}, "other_reactions": [{"equation": "imidazole → N₂C₃H₃* + H*, by N–H scission, opening one of the face's Si–O bonds", "r²SCAN+rVV10": {"top_eV": 0.98, "reaction_energy_eV": -0.16}, "notes_on_the_results": {"doubts": ["At 250 °C its product mostly falls back."]}}]}}, "inhibitor_layers": {"W(110)": {"form": "a layer of C₃H₃N₂ from imidazole, held by C–W and N–W bonds (imidazole → C₃H₃N₂* + ½ H₂)", "molecules_in_the_cell": 9, "molecules_per_nm2": 6.1, "height_Å": 5.1, "bonds_to_the_face": {"C–W": {"for_each_molecule": 1.7, "mean_Å": 2.29}, "N–W": {"for_each_molecule": 1.3, "mean_Å": 2.24}}, "share_of_the_face_hidden_from_above": 0.98, "widest_opening_from_above_Å": 0.6, "widest_opening_with_one_missing_Å": 2.7, "energy_of_adding_the_first_eV": {"r²SCAN+rVV10": -2.39, "rev-vdW-DF2": -2.13, "optB88-vdW": -2.07, "spread": "0.32 eV (13%)"}}, "SiO₂": {"form": "a layer of whole imidazole molecules (imidazole → imidazole*)", "molecules_in_the_cell": 7, "molecules_per_nm2": 4.8, "height_Å": 4.0, "hydrogen_bonds": {"the face's O–H to its N": {"for_each_molecule": 0.4, "mean_Å": 1.62}, "its N–H to the face's O": {"for_each_molecule": 0.7, "mean_Å": 1.8}}, "share_of_the_face_hidden_from_above": 0.88, "widest_opening_from_above_Å": 2.0, "widest_opening_with_one_missing_Å": 4.2, "face's_protons_left_in_the_cell": {"O–H": 5}, "energy_of_adding_the_first_eV": {"r²SCAN+rVV10": -1.29, "rev-vdW-DF2": -1.28, "optB88-vdW": -1.43, "HSE06-D3(BJ)": -1.36, "ωB97M-V": -1.26, "spread": "0.17 eV (13%)"}, "notes_on_the_results": {"doubts": ["By r²SCAN+rVV10 this form wouldn't be taken up in 100 s at 100 Pa and then stay for a second, between 100 and 300 °C, so the layer may not form."]}}}, "precursor_on_a_full_layer": {"W(110)": {"cell": "1.48 nm², with 156 atoms in the slab and its layer, 2×2 k-points and a cutoff of 510 eV", "whole_molecule": {"held_by": "bonding of its Hf to an inhibitor's C and hydrogen bonding of its Cl to an inhibitor's H", "shortest_distances_Å": {"its Cl to an inhibitor's H": 2.52, "its Hf to an inhibitor's C": 2.33}, "height_of_its_Hf_above_the_undisturbed_layer's_highest_heavy_atom_Å": 1.6, "bader_charge_of_the_bound_molecule_e": -0.33, "binding_energy_eV": {"r²SCAN+rVV10": -1.15, "rev-vdW-DF2": -0.91, "optB88-vdW": -1.13, "spread": "0.24 eV (21%)"}, "vibrations": "estimated", "desorption": {"log10_prefactor_per_second_at_250_C": 18.3, "log10_rate_constant_per_second": {"r²SCAN+rVV10": [5.3, 7.8, 9.5], "rev-vdW-DF2": [8.2, 10.1, 11.4], "optB88-vdW": [5.6, 8.1, 9.7], "spread": [2.9, 2.3, 1.9]}}}, "fastest_reaction_by_r²SCAN+rVV10_at_250_C": {"equation": "[C₃H₂N₂]H* + HfCl₄ → [C₃H₂N₂]HfCl₃* + HCl, where the inhibitor's group is in square brackets", "sort": "an attack at the inhibitor's own N–H", "lengths_at_its_top_Å": {"N–H, parting": 2.17, "H–Cl, forming": 1.32, "Hf–N, forming": 2.12}, "barrier_eV": {"r²SCAN+rVV10": 1.99, "rev-vdW-DF2": 2.11, "optB88-vdW": 2.3, "spread": "0.31 eV (16%)"}, "top_eV": {"r²SCAN+rVV10": 0.84, "rev-vdW-DF2": 1.2, "optB88-vdW": 1.17, "spread": "0.36 eV (43%)"}, "reaction_energy_with_the_by_product_in_the_gas_eV": {"r²SCAN+rVV10": 0.95, "rev-vdW-DF2": 1.22, "optB88-vdW": 1.26, "spread": "0.31 eV (33%)"}, "desorption_barrier_of_the_by_product_eV": {"r²SCAN+rVV10": 0.32, "rev-vdW-DF2": 0.24, "optB88-vdW": 0.31, "spread": "0.08 eV (25%)"}, "vibrations": "estimated", "log10_prefactor_per_second_at_250_C": 13.1}, "log10_rate_of_the_fastest_reaction_per_site_per_second": {"r²SCAN+rVV10": [-11.7, -9.7, -8.3], "rev-vdW-DF2": [-15.9, -13.1, -11.2], "optB88-vdW": [-15.6, -12.9, -11.0], "spread": [4.2, 3.4, 2.9]}, "other_reactions": [{"equation": "HfCl₄ → HfCl₃* + Cl*", "doubts": ["Some of these results are doubtful; see the notes after them."], "r²SCAN+rVV10": {"top_eV": 0.39, "reaction_energy_eV": 0.35}, "notes_on_the_results": {"doubts": ["At 250 °C its product mostly falls back.", "The search moved inhibitors by up to 1.8 Å across the face, and the energies include that. No barrier to those moves was calculated, so the layer may block more than this shows."]}}]}, "SiO₂": "It wasn't calculated, since this layer isn't shown to stay at any of these temperatures, by any of the methods."}, "precursor_on_a_layer_with_one_molecule_missing": {"W(110)": {"cell": "1.48 nm², with 148 atoms in the slab and its layer, 2×2 k-points and a cutoff of 510 eV", "doubts": ["Some of these results are doubtful; see the notes after them."], "not_searched": ["No further reaction was searched, since in the learned potential the precursor reacts freely with the face itself."], "whole_molecule": {"held_by": "bonding of its Hf to an inhibitor's C, bonding of its Hf to an inhibitor's N and hydrogen bonding of its Cl to an inhibitor's H", "shortest_distances_Å": {"its Cl to an inhibitor's H": 2.5, "its Hf to an inhibitor's N": 2.42, "its Hf to an inhibitor's C": 2.43}, "height_of_its_Hf_above_the_undisturbed_layer's_highest_heavy_atom_Å": 0.4, "bader_charge_of_the_bound_molecule_e": -0.29, "binding_energy_eV": {"r²SCAN+rVV10": -1.46, "rev-vdW-DF2": -1.11, "optB88-vdW": -1.27, "spread": "0.35 eV (24%)"}, "vibrations": "estimated", "desorption": {"log10_prefactor_per_second_at_250_C": 18.3, "log10_rate_constant_per_second": {"r²SCAN+rVV10": [1.6, 4.8, 7.0], "rev-vdW-DF2": [5.8, 8.2, 9.8], "optB88-vdW": [3.8, 6.6, 8.5], "spread": [4.2, 3.4, 2.8]}}}, "fastest_reaction_by_r²SCAN+rVV10_at_250_C": {"equation": "HfCl₄ → HfCl₃* + Cl*", "doubts": ["Some of these results are doubtful; see the notes after them."], "sort": "scission of its Hf–Cl bond", "lengths_at_its_top_Å": {"Hf–Cl, parting": 3.05}, "barrier_eV": {"r²SCAN+rVV10": 0.16, "rev-vdW-DF2": 0.18, "optB88-vdW": 0.28, "spread": "0.12 eV (75%)"}, "top_eV": {"r²SCAN+rVV10": -1.3, "rev-vdW-DF2": -0.92, "optB88-vdW": -0.99, "spread": "0.38 eV (29%)"}, "reaction_energy_eV": {"r²SCAN+rVV10": -1.62, "rev-vdW-DF2": -1.22, "optB88-vdW": -1.24, "spread": "0.40 eV (25%)"}, "vibrations": "from the clean face and estimated", "log10_prefactor_per_second_at_250_C": 13.1, "notes_on_the_results": {"doubts": ["By r²SCAN+rVV10 at 250 °C its product mostly falls back, so its rate rests on the assumed further step, and would be higher if that is quicker, as when its parts move apart on the metal or one of them desorbs.", "Its saddle wasn't followed down to the reactants and the products.", "The search moved inhibitors by up to 1.6 Å across the face, and the energies include that. No barrier to those moves was calculated, so the layer may block more than this shows."]}}, "log10_rate_of_the_fastest_reaction_per_site_per_second": {"r²SCAN+rVV10": [1.9, 0.8, -1.4], "rev-vdW-DF2": [-0.4, -3.0, -4.8], "optB88-vdW": [-0.6, -2.7, -4.5], "spread": [2.5, 3.8, 3.4]}, "notes_on_the_results": {"doubts": ["The search moved inhibitors by up to 1.6 Å across the face, and the energies include that. No barrier to those moves was calculated, so the layer may block more than this shows."]}}, "SiO₂": "It wasn't calculated, since this layer isn't shown to stay at any of these temperatures, by any of the methods."}, "comparison": {"about": "These are calculated steps on ideal slabs, and no forecast of whether or where a film grows, even where the methods agree. A rule that we built on such steps called 22 of 50 published cases of selective deposition rightly (44%), where always saying “no selectivity” gets 25. What follows comes from the same states as the rates above. The precursor's uptake is how often an empty site gains it for at least a second. Where the bound molecule stays that long, every collision is assumed to count, less any that a calculated saddle before that state turns back. Otherwise it's the collisions times the chance of its likeliest reaction that leaves its central atom there. It has a range where a product can fall back or carry that atom off, or where the whole molecule, if it ignored its neighbours, would fill most sites but leaves within a second, as the further step that uses that state up takes a second or no time. Where r²SCAN+rVV10 has a by-product leave within that second, its calculated exit is the further step, and gives no range. By our own criterion the inhibitor stays where a lone molecule takes the layer's form within 100 s at 100 Pa, and then can't return to the gas within a second. A form that loses an H to a metal, or an acidic one to a bare metallic nitride's N or a metal's adsorbed O (whose hop to the metal is assumed), stays instead unless it's over 0.2 eV uphill in free energy, with that H adsorbed or gone as H₂ at 0.1 Pa, and always where we lack the H's energy. The layer is then taken to be complete, unless heat removes one of its molecules, or takes one over the top of a scission on a metal (other than a β hydrogen's), within a second, which may only thin it, and the precursor then has no rate. Nor has it where a form that wouldn't last crosses such a top, or loses one of two fragments other than H, sooner than it returns to the gas. Otherwise, where no form stays the surface is taken to be clean, though a few molecules may still break there, and where only another form does, whose layer wasn't calculated, the precursor has no rate. A layer is full by our own cut-off on what a further molecule gains, and a missing molecule's site is as it was before the inhibitor came. Further bonds, cross-links and reactions of a molecule's leftover ligands are left out, and only a few sorts of loss were searched. A form that has given off a by-product is assumed not to return, though on a hydroxylated oxide it might, by taking a neighbouring OH's proton.", "the_inhibitor's_fate": {"W(110)": {"note": "These leave out its decomposition, which has no calculated rate.", "r²SCAN+rVV10": ["stays unless it decomposes", "stays unless it decomposes", "stays but may not fill its layer"], "rev-vdW-DF2": ["stays unless it decomposes", "stays unless it decomposes", "stays but may not fill its layer"], "optB88-vdW": ["stays unless it decomposes", "stays unless it decomposes", "stays unless it decomposes"]}, "SiO₂": {"r²SCAN+rVV10": ["reacts too slowly to stay", "reacts too slowly to stay", "reacts too slowly to stay"], "rev-vdW-DF2": ["reacts too slowly to stay", "reacts too slowly to stay", "reacts too slowly to stay"], "optB88-vdW": ["reacts too slowly to stay", "reacts too slowly to stay", "reacts too slowly to stay"], "HSE06-D3(BJ)": ["reacts too slowly to stay", "reacts too slowly to stay", "reacts too slowly to stay"], "ωB97M-V": ["reacts too slowly to stay", "reacts too slowly to stay", "reacts too slowly to stay"]}}, "log10_of_the_precursor's_uptake_on_W(110)_over_that_on_SiO₂": {"without the inhibitor": {"r²SCAN+rVV10": [0.0, 0.0, 0.0], "rev-vdW-DF2": [0.1, 0.4, 1.0], "optB88-vdW": [0.0, 0.0, 0.1], "spread": [0.1, 0.4, 1.0]}}, "at_250_C": {"the inhibitor": "By r²SCAN+rVV10, on W(110) the inhibitor stays unless it decomposes, and on SiO₂ it reacts too slowly to stay. On W(110) no rate is given for the layer's loss by heat or H₂O.", "without the inhibitor": "By r²SCAN+rVV10, on W(110) the precursor binds by 3.1 eV and stays, and is assumed to be taken up at every collision, which is an upper limit, as any barrier on its way in is left out. On SiO₂ the precursor is taken up by reacting (O–H* + HfCl₄ → O–HfCl₃* + HCl), at about 10^4 s⁻¹. Its calculated uptake is within tenfold on the two by all 3 methods. It's over 1 s⁻¹ on both by all 3 methods."}}}